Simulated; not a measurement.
{"formula": "SrAgGa2Si", "space_group": "Imm2", "property": "optical response and colour of a metal", "method": {"name": "r²SCAN", "program": "dft", "known_error": "In our tests on 21 metals, its reflectance near 633 nm missed the measured one by 4 percentage points in the median, but by 19 to 28 in copper, TiN and AuAl₂, and in an earlier test by 38 in VN."}, "notes": ["The spectrum is that of independent particles, without local fields or spin–orbit coupling. The free electrons' damping isn't calculated, but taken as 0.1 eV. The transitions between bands are smeared by 0.1 eV, and their lifetimes, which would smooth peaks and dips, are left out.", "A reflectance is a flat surface's at normal incidence, and the colour is that of its mirror reflection in daylight. They and ε are means over polarisations. The film is free-standing and has that mean ε, and the sunlight is AM1.5G. The sphere is far smaller than the wavelength, and a value for a range is a mean over photon energy.", "r²SCAN puts the filled d bands of Ag too high, so any transitions from them begin too low, in a true metal by some tenths of an eV.", "The lowest plasmon is taken as the first energy at which ε₁ rises through zero with an ε₂ under 2, or under 5 if that zero is sharp. The strongest peak of energy loss can lie far higher. Over 8 eV ε₁ often grazes zero, so the plasmon can be many eV wide, and another zero could have counted. Its energy hasn't been tested against measurement."], "values": {"unscreened_plasma_energy_of_free_electrons_eV": 4.51, "least_unscreened_plasma_energy_over_polarisations_eV": 3.44, "polarisation_of_plasmon_and_onset": "along a", "lowest_plasmon_eV": 13.3, "interband_onset_eV": null, "reflectance_percent": {"450 nm": 57, "550 nm": 54, "633 nm": 48, "650 nm": 47}, "permittivity_at_633_nm": {"ε1": 7.2, "ε2": 19}, "interband_ε2": {"0.5 eV": 41, "0.75 eV": 23, "1 eV": 17, "1.25 eV": 17, "1.5 eV": 19, "2 eV": 18, "3 eV": 17, "5 eV": 5.9}, "colour_CIELAB": {"L*": 78, "a*": -4, "b*": -4, "C*": 6}, "sunlight_absorbed_by_an_opaque_piece_percent": 44, "daylight_through_a_10_nm_film_percent": 20, "width_of_hyperbolic_range_eV": 0.0, "absorption_of_a_small_sphere_in_water_um2_per_um3": {"400 to 700 nm": 11, "700 to 1350 nm": 7.2}, "mean_interband_ε2_from_800_to_2500_nm": 22}, "structure": {"cell": {"a": 4.286, "b": 4.421, "c": 10.811}, "sites": [["Sr", "2a", 0, 0, 0], ["Ag", "2b", 0, 0.5, 0.256], ["Ga", "2a", 0, 0, 0.613], ["Ga", "2b", 0, 0.5, 0.748], ["Si", "2a", 0, 0, 0.3847]], "relaxed_in": "r²SCAN", "starting_structure": "a calculated one from the Alexandria database"}, "ground_state": {"method": "r²SCAN", "program": "dft", "energy_above_hull_meV_per_atom": 22, "magnetic_order": "none"}, "notes_on_the_results": {"notes": ["The free electrons' plasma energy is 4.51 eV (5.2 along a, 4.7 along b and 3.4 along c). The plasmon is given for light polarised along a, where the crystal conducts best. That polarisation's ε₁ first rises through zero at 1.44 eV, but with an ε₂ of 11 that is too damped to count as a plasmon. The lowest zero that is sharp, or has little loss, is the plasmon at 13.30 eV.", "Up to 8 eV, the mean ε₂ of the transitions between bands has local peaks of 41 at 0.5 eV and 26 at 2.4 eV. For light polarised along a, the ε₂ of the transitions between bands is already over 1 at 0.3 eV, the lowest energy that is looked at, so no onset is given. A clear window, in which it stays under 1 just above the plasmon, is looked for only where the plasmon lies under 5 eV.", "At 633 nm, by axis, ε is 12 + 12i along a, 11 + 15i along b and −1.7 + 28i along c. Depending on the polarisation, it reflects 41% along a, 44% along b and 60% along c, a contrast of 19 points.", "Between 0.5 and 5 eV, a small sphere of it in water absorbs with its most prominent peak at 1.31 eV, where its cross-section for each volume is 11 μm² per μm³ and ε is −1.6 + 7.1i for the polarisation that absorbs most. By 5 eV that cross-section has risen further, to 91. The sphere's plasmon needs ε₁ near −3.5 and a small ε₂.", "From 0.62 eV to 1.44 eV, ε₁ is negative for one polarisation and positive for another, and that is the widest of several such stretches. But to count as hyperbolic it has to be larger in size than ε₂ in both, and no such range is 0.05 eV wide. Within that stretch it comes nearest at 0.96 eV, where ε is −17 + 16i along a, −23 + 18i along b and 22 + 24i along c."]}, "run_times": {"this_property": ["r²SCAN single point with independent-particle optics (5 atoms, 576 k-points, 65 bands, k·p interpolation between the k-points): 58 s on 4 vCPUs (AMD EPYC)."]}}